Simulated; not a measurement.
{"formula": "PuVCl5", "space_group": "P2_1/m", "property": "altermagnetism and spin splitting", "method": {"name": "r²SCAN+U+rVV10 (U = 1 eV on V)", "program": "dft", "known_error": "Its classing of a given order agreed with a second analysis for all 137 antiferromagnets in our tests, so it is as sure as the calculated order and structure."}, "notes": ["In the calculated order, spins are opposed in all of the V–V pairs at 3.56 Å and in none of the Pu–Pu pairs at 3.82 Å. The real crystal's pattern can be another.", "The values leave out spin–orbit coupling.", "The remaining notes are on the crystal's structure and ground state.", "A partly filled 5f shell has several states in r²SCAN, and a calculation can end in one that is up to 0.1 eV per atom above the lowest, with another gap and another ranking of the magnetic orders.", "The moments on plutonium are the spins alone, without the orbital moment, which opposes the spin and is usually as large or larger. The real moments on plutonium, and their order, may be quite different, or they may vanish. With five 5f electrons plutonium's real moment is about 1 μB at most, and with six it is zero, so a larger spin here doesn't mean a larger real moment.", "r²SCAN puts the filled 5f levels of plutonium too high and the empty ones too low, so the real gap may be much wider than r²SCAN's, as it was by 1.5 to 2 eV in our tests of three dioxides.", "r²SCAN+U+rVV10 can choose the wrong magnetic order, or give one to a crystal that really has none."], "values": {"is_altermagnet": false, "largest_spin_moment_within_a_sphere_μB": 4.68}, "structure": {"cell": {"a": 6.97, "b": 3.819, "c": 13.55, "beta": 94.33}, "sites": [["Pu", "2e", 0.1551, 0.25, 0.1453], ["V", "2e", 0.6056, 0.25, 0.6008], ["Cl", "2e", 0.1191, 0.25, 0.9236], ["Cl", "2e", 0.2868, 0.25, 0.5052], ["Cl", "2e", 0.4937, 0.25, 0.2937], ["Cl", "2e", 0.603, 0.25, 0.9103], ["Cl", "2e", 0.9184, 0.25, 0.7026]], "relaxed_in": "r²SCAN+U+rVV10 (U = 1 eV on V)", "starting_structure": "a calculated one from the Alexandria database"}, "ground_state": {"method": "r²SCAN+U+rVV10", "program": "dft", "energy_above_hull_meV_per_atom": 49, "magnetic_order": "antiferromagnetic"}, "notes_on_the_results": {"notes": ["It isn't an altermagnet, since a translation takes one spin's atoms to the other's, which makes the two spins' bands the same at every k-point. None of the orders that were searched is one."]}}